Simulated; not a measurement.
{"formula": "Zn2NiV3O8", "space_group": "C2", "property": "band gap and magnetic moments under pressure", "method": {"name": "r²SCAN+U (U = 2.4 eV on Ni and 1 eV on V), from cells of slightly less and more volume with the shape and atoms relaxed, at 0 K", "program": "dft", "known_error": "In our tests of r²SCAN on nine mostly stiff crystals without moments, the gap's dE/d ln V was on average 1.0 eV from the measured one and its dE/dP 7 meV per GPa, though a soft crystal's error per GPa can be many times that, and those tests say nothing of a magnet's slopes."}, "notes": ["The remaining notes are on the crystal's structure and ground state.", "The crystal's structure is within 0.1 Å of space group C2/m.", "In our tests on oxides, the gap in r²SCAN with a U missed measured ones by 0.5 eV on average, and was about as often too wide as too narrow.", "r²SCAN+U can choose the wrong magnetic order, or give one to a crystal that really has none.", "With a U, an order of the d orbitals can distort a crystal far more than it really does."], "caution": "Some of these results are doubtful; see the notes after them.", "values": {"gap_slope_with_pressure_meV_per_GPa": -2.9, "gap_slope_with_log_volume_eV": 0.53, "least_direct_gap_slope_with_log_volume_eV": 0.51, "log_moment_slope_with_log_volume": 0.14, "hydrostatic_bulk_modulus_GPa": 185}, "structure": {"cell": {"a": 10.137, "b": 5.954, "c": 5.983, "beta": 125.74}, "sites": [["Zn", "4c", 0.1253, 0, 0.8684], ["Ni", "2a", 0, 0.504, 0], ["V", "2b", 0, 0.4984, 0.5], ["V", "4c", 0.2485, 0.2563, 0.5005], ["O", "4c", 0.0071, 0.2751, 0.2668], ["O", "4c", 0.0109, 0.7312, 0.2722], ["O", "4c", 0.2349, 0.5071, 0.7251], ["O", "4c", 0.2482, 0.5055, 0.2801]], "relaxed_in": "r²SCAN+U (U = 2.4 eV on Ni and 1 eV on V)", "starting_structure": "a guess, made by putting other elements into another crystal's structure, and relaxing or resizing it with learned potentials"}, "ground_state": {"method": "r²SCAN+U", "program": "dft", "energy_above_hull_meV_per_atom": 0, "band_gap_eV": 0.67, "magnetic_order": "antiferromagnetic"}, "notes_on_the_results": {"notes": ["With 2% less and more volume (steps of 0.02 in ln V), and the shape and atoms relaxed, in the same magnetic order, the pressure changes by +3.86 and −3.54 GPa, which is a bulk modulus of 185 GPa. Each 1% of volume changes a by 0.36%, b by 0.33% and c by 0.30%, and the angles too.", "The r²SCAN+U gap changes by −9 meV when squeezed and by +13 meV when stretched, so dE/d ln V is 0.53 eV and dE/dP is −2.9 meV per GPa.", "The least direct gap changes by −7 meV when squeezed and by +13 meV when stretched, so its dE/d ln V is 0.51 eV and its dE/dP is −2.7 meV per GPa. The two sides differ, so that slope is rough.", "The integral of the spin density's size, which is 0.50 μB per atom, changes by −0.27% when squeezed and by +0.29% when stretched, so d ln m/d ln V is 0.14.", "A slope of under 1 eV in the volume is within the method's error, so even its sign is unsure.", "The remaining notes are on the crystal's structure and ground state.", "The crystal's relaxation began in space group R-3m with 14 atoms in the primitive cell, and didn't keep that symmetry."]}, "run_times": {"this_property": ["r²SCAN+U relaxation in a fixed cell, 7 runs (28 atoms, 140 k-points, spin-polarised): from 55 s (2 steps) to 2.8 min (7 steps) on 16 vCPUs (AMD EPYC), summing to 12 min.", "r²SCAN+U single point with band energies, 3 runs (28 atoms, 140 k-points, bands at 60 k-points, spin-polarised): 47 to 57 s each on 16 vCPUs (AMD EPYC), summing to 2.6 min.", "Together these used 3.8 vCPU-hours."]}}